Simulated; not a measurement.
{"formula": "Mn2Ge", "space_group": "P6_3/mmc", "property": "vacancy", "of": {"defect": "Ge vacancy", "ends_as": "Mn on Ge's site beside a vacancy of Mn", "charge": 0}, "method": {"name": "r²SCAN supercell, relaxed in a fixed cell", "program": "dft", "known_error": "In 25 pure metals the vacancy's energy was 0.3 eV from the measured one on average and up to 1.1 eV off; no alloy or metallic compound was checked, and of magnetic compounds only two oxides, whose O vacancies were 0.3 and 0.9 eV too high."}, "notes": ["It is in an antiferromagnetic supercell of 72 atoms that repeats every 10.2 Å.", "In the compound the chemical potential of Ge is at most its element's, and wherever it is lower, the vacancy costs less by as much.", "The remaining notes are on the crystal's structure and ground state.", "A real form can lie above another if it is made at high pressure or temperature. DFT can also misrank two forms, as r²SCAN puts rutile above anatase, and hcp Co above bcc.", "A non-collinear magnetic order, of which none was calculated, may be lower.", "r²SCAN can give a metal moments that are too large, or that the real one lacks, and can choose the wrong order.", "r²SCAN's large moments on Mn made several metals' volumes over 5% too large in our tests."], "caution": "The crystal's structure or ground state is in some doubt; see the notes after the results.", "structure": {"cell": {"a": 4.326, "c": 5.338}, "sites": [["Mn", "2a", 0, 0, 0], ["Mn", "2c", "1/3", "2/3", 0.25], ["Ge", "2d", "1/3", "2/3", 0.75]], "relaxed_in": "r²SCAN", "starting_structure": "a calculated one from the Materials Project"}, "values": {"formation_energy_with_its_atom_put_in_its_element_eV": 1.03, "the_same_with_no_atom_moved_eV": 1.96, "element_as": "Ge (space group Fd-3m)", "change_of_net_moment_muB": 0.6}, "ground_state": {"method": "r²SCAN", "program": "dft", "energy_above_hull_meV_per_atom": 29, "magnetic_order": "antiferromagnetic"}, "notes_on_the_results": {"notes": ["A magnetic order or a slight distortion makes its Ge atoms unlike, and this is the cheapest that was calculated.", "Relaxing moves the nearest atoms: 11 Mn by between 2.22 Å inwards and 0.06 Å outwards. One Mn atom moves into the empty site and leaves its own, so the defect is an antisite beside a vacancy of Mn. The distances that shorten by 0.4 Å or more, to under 3.6 Å, are 2 Mn–Mn from 4.34 to 2.60 Å, 2 Mn–Mn from 3.67 to 2.74 Å and 2 Mn–Mn from 5.22 to 3.07 Å.", "A learned potential (PET-OMat) gave DFT its first guesses. It also pushed the atoms around this vacancy to look for other minima, and the lowest that it reached in that way led DFT to the form that counts. Such a search can miss a still lower one. Also relaxed: another Ge from the undistorted crystal, 0.02 eV higher (its largest move is Mn's 0.90 Å and its shortest new contact is Mn–Mn at 2.82 Å); Ge from the undistorted crystal, 0.10 eV higher (its largest move is Mn's 1.24 Å and its shortest new contact is Mn–Mn at 2.79 Å); another Ge from a pushed guess, 0.18 eV higher (its largest move is Mn's 1.10 Å and its shortest new contact is Mn–Mn at 2.79 Å). Part of that comparison is only on the relaxation's coarser k-points.", "The remaining notes are on the crystal's structure and ground state.", "Another structure of this formula, one built by analogy with a form of Ni₂Ge, in space group Pnma, lies 15 meV per atom below the crystal.", "In its magnetic order, a distortion strains the crystal by up to 0.6% and shifts atoms by up to 0.03 Å, which is averaged out in the structure that is given."]}, "run_times": {"this_property": ["The learned potential PET-OMat, relaxations of a supercell with a vacancy (71 atoms, 2 defect positions): 68 s on 16 vCPUs (AMD EPYC).", "r²SCAN relaxation in a fixed cell, 5 runs (18 k-points, spin-polarised): from 4.9 min (72 atoms, 6 steps) to 9.7 min (71 atoms, 11 steps) on 16 vCPUs (AMD EPYC), summing to 36 min.", "r²SCAN single point, 7 runs (spin-polarised): from 16 s (12 atoms, 108 k-points) to 11 min (71 atoms, 180 k-points) on 16 vCPUs (AMD EPYC), summing to 38 min.", "Together these used 20 vCPU-hours.", "Its runs, timed or not, include those on the perfect crystal, but not any shared ones behind its element's energy."]}}